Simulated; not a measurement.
{"formula": "Zr2NbPt", "space_group": "P4/mmm", "property": "electric field gradients and quadrupole couplings", "method": {"name": "r²SCAN", "program": "dft", "known_error": "These runs use's own PAW data, which differ from the ground state's."}, "notes": ["The gradients are for atoms at rest. Vzz is the tensor's principal value of largest size. A coupling is the size of eQVzz/h, for the isotope's tabulated quadrupole moment Q (Stone, IAEA, INDC(NDS)-0833, 2021).", "Spin–orbit coupling is left out, which can move the gradients at and beside Pt. In our tests it moved some heavy elements' by next to nothing, and Bi's in Bi₂Se₃ by over half.", "We haven't compared a gradient at Pt with measurement, so the known error doesn't cover it."], "caution": "Some of these results are doubtful; see the notes after them.", "structure": {"cell": {"a": 4.687, "c": 3.457}, "sites": [["Zr", "2e", 0, 0.5, 0.5], ["Nb", "1a", 0, 0, 0], ["Pt", "1c", 0.5, 0.5, 0]], "relaxed_in": "r²SCAN", "starting_structure": "a calculated one from the Alexandria database"}, "values": {"sites": {"Zr": {"Vzz_1e21_V_per_m2": 2.68, "asymmetry": 0.97, "isotope": "91Zr", "quadrupole_coupling_size_MHz": 11.4, "highest_NQR_line_MHz": 3.03}, "Nb": {"Vzz_1e21_V_per_m2": -5.92, "asymmetry": 0.0, "isotope": "93Nb", "quadrupole_coupling_size_MHz": 45.8, "highest_NQR_line_MHz": 7.64}, "Pt": {"Vzz_1e21_V_per_m2": 29.8, "asymmetry": 0.0, "Vzz_axis": "along c"}}}, "ground_state": {"method": "r²SCAN", "program": "dft", "energy_above_hull_meV_per_atom": 94, "magnetic_order": "none"}, "notes_on_the_results": {"notes": ["By Löwdin's projections in the DFT code, Pt's d orbitals hold 8.87 electrons, and dxy + dx²−y² − (dxz + dyz)/2 − dz² is −0.03, with z along the axis of Vzz. These counts move charge from anions to cations, so they compare only between sites with like neighbours, and to about 0.03 electron. A positive imbalance makes Vzz more positive, but uneven p orbitals, which aren't counted, often outweigh it.", "The gradient at Pt is what is left of large parts that cancel.", "At Zr and Nb, a coarser mesh of k-points may change the gradient by up to a quarter, or by 0.04 × 10²¹ V/m² where it is small.", "Where the asymmetry is near 1, Vzz's sign and axis say little."]}, "run_times": {"this_property": ["r²SCAN single point with electric field gradients (4 atoms, 12,716 k-points): 2.2 min on 4 vCPUs (Intel Xeon).", "r²SCAN single point with electric field gradients on a coarser k-mesh as a check (4 atoms, 5,070 k-points): 46 s on 4 vCPUs (Intel Xeon).", "r²SCAN single point (4 atoms, 2,600 k-points): 16 s on 4 vCPUs (Intel Xeon).", "Together these used 13 vCPU-minutes."]}}